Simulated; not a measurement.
{"formula": "TlTaS3", "space_group": "Pnma", "property": "relaxed structure and ground state", "method": {"name": "r²SCAN-L", "program": "VASP 6.6.1", "in_general": "The crystal is relaxed with density functional theory in VASP, a plane-wave PAW code, using r²SCAN-L, a meta-GGA functional that takes the density's Laplacian in place of the orbitals' kinetic energy, with spin. DFT starts from a learned potential's guess (PET-MAD or PET-OMat) where that lies near the starting structure, and from the starting structure too where the guess goes far. A few collinear magnetic orders are tried wherever a moment survives, and the relaxation keeps the starting symmetry unless such an order lowers it. All this is at 0 K, for perfectly ordered crystals, without zero-point energy, spin–orbit coupling, a Hubbard U or long-range dispersion forces. VASP gives the energies, forces and stresses, and our own optimiser moves the atoms and the cell, with the stress corrected for the finite cutoff. With moments it converges badly in VASP at these settings. In our tests on 16 small magnets a tenth of its runs failed, and only four crystals had a result after four or more hours on 16 CPUs. Four elements that it doesn't take here converged in it to energies that seem too low by over 0.1 eV per atom, and a compound could do the same.", "caveats": ["Spin–orbit coupling, which is left out, may narrow or close this gap. In our tests on 202 insulators with thallium, pooled over methods from PBE and r²SCAN to hybrids and G₀W₀, it took 0.15 eV off the gap in the median, and up to 1.0.", "In our tests this functional took one or more elements, which it isn't run on, to energies that seem too low by over 0.1 eV per atom. A compound could do the same."]}, "values": {"volume_Å3_per_atom": 23.9, "density_g_per_cm3": 6.69, "formation_energy_eV_per_atom": -0.961, "band_gap_eV": 0.71, "least_direct_gap_eV": 0.73, "magnetic_order": "none"}, "structure": {"cell": {"a": 9.349, "b": 3.525, "c": 14.501}, "sites": [["Tl", "4c", 0.0278, 0.25, 0.1719], ["Ta", "4c", 0.3392, 0.25, 0.9304], ["S", "4c", 0.2456, 0.25, 0.7877], ["S", "4c", 0.3076, 0.25, 0.5001], ["S", "4c", 0.4787, 0.25, 0.098]], "relaxed_in": "r²SCAN-L", "starting_structure": "a measured one from the Crystallography Open Database", "before_relaxation": {"space_group": "Pnma", "cell": {"a": 9.228, "b": 3.503, "c": 14.209}, "sites": [["Tl", "4c", 0.0272, 0.25, 0.1708], ["Ta", "4c", 0.3393, 0.25, 0.9306], ["S", "4c", 0.2454, 0.25, 0.7854], ["S", "4c", 0.3105, 0.25, 0.5015], ["S", "4c", 0.4758, 0.25, 0.1]]}}, "measured": ["Measured at an unlisted temperature: a = 9.228 Å, b = 3.503 Å and c = 14.209 Å (Teske et al., Zeitschrift für anorganische und allgemeine Chemie 628, 1511, 2002; COD 1535386). The relaxed volume is 4.0% larger. In the measured cell, the relaxed fractional coordinates put every atom within 0.04 Å of its measured place."], "notes_on_the_results": {"notes": ["Relaxed TlTaS₃: space group Pnma, 20 atoms in the primitive cell, 23.90 Å³ per atom, 6.69 g/cm³", "Neighbours: Tl has 8 S at 3.16 to 3.42 Å and 2 Tl at 3.53 Å. Ta has 6 S at 2.25 to 2.76 Å [TaS₆ octahedron, uneven bonds, angles 80 to 99°]. S1 has 1 Ta at 2.25 Å and 4 Tl (2 at 3.16 and 2 at 3.23 Å). S2 has 2 Ta at 2.45 Å (92° apart) and 3 Tl (1 at 3.23 and 2 at 3.42 Å). S3 has 3 Ta (2 at 2.48 and 1 at 2.76 Å) and 1 Tl at 3.37 Å. The shortest Ta–Ta distance is 3.53 Å.", "Formation energy: −0.961 eV per atom, from hcp Tl (space group P6_3/mmc), bcc Ta (space group Im-3m) and orthorhombic S₈ (space group Fddd).", "Magnetism: no moments survive from a start with parallel spins.", "Band gap (r²SCAN-L): 0.71 eV, indirect, from a point near k = (0.08, 0, 0) to a point near k = (0.25, 0, 0). At their nearest, the two edges' k-points lie 0.11 Å⁻¹ apart. The least direct gap is 0.73 eV, at a point near k = (0.17, 0, 0). Spin–orbit coupling, which is left out, may narrow or close this gap. In our tests on 202 insulators with thallium, pooled over methods from PBE and r²SCAN to hybrids and G₀W₀, it took 0.15 eV off the gap in the median, and up to 1.0. Here k is in the reciprocal axes of the conventional cell."]}, "run_times": {"this_calculation": ["VASP, r²SCAN-L single point (20 atoms, 12 k-points, spin-polarised, light settings): 17 min on 4 vCPUs (AMD EPYC).", "VASP, r²SCAN-L single point (20 atoms, 64 k-points): 13 min on 16 vCPUs (AMD EPYC).", "The learned potential PET-OMat, finite-difference Hessian to precondition DFT's relaxation, 2 runs (20 atoms): 8 to 11 s each on 4 vCPUs.", "VASP, r²SCAN-L relaxation, 2 runs (20 atoms): 24 min (20 k-points, 5 steps) and 26 min (40 k-points, 3 steps) on 16 vCPUs (AMD EPYC).", "VASP, r²SCAN-L single point with band energies (20 atoms, 40 k-points, bands at 112 k-points): 25 min on 16 vCPUs (AMD EPYC).", "Together these used 25 vCPU-hours."]}}